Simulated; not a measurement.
{"formula": "EuPd2Si2", "space_group": "I4/mmm", "property": "surface energy and work function", "of": {"face": "(1 0 1)", "terminations": ["Eu, with Pd at 0.97 Å beneath it as cut", "Pd, with Si at 0.50 Å beneath it as cut"]}, "method": {"name": "r²SCAN on a slab", "program": "dft", "known_error": "In our r²SCAN tests on four faces of Fe and Ni, work functions were 0.25 to 1.0 eV too low, and Fe's mean surface energy matched measurement; other magnets' are untested."}, "notes": ["The slab was started in the crystal's magnetic order, and no other was tried at the face.", "The surface stress is rough: in our test on one face of a metal, it went from 0.8 to 1.9 N/m with the mesh and the thickness.", "The moments are sizes, for each element's outermost atoms, however deep those lie. Each is within a sphere whose radius is about 0.4 of its atom's shortest bond, so a change in that bond at the face changes the value by that alone.", "The slab's two sides differ, so its energy and stress are their means, and any pair of numbers is in the order of the terminations.", "The slab is bare and stoichiometric. A learned potential (PET-OMat) chose its cut and starting positions, from which r²SCAN relaxed it, with its middle held. A reconstruction may have been missed, and no other thickness was tried.", "The remaining notes are on the crystal's structure and ground state.", "r²SCAN puts Eu's filled 4f levels too high, which narrows the gap of a compound of divalent Eu or closes it, and its volume can be 5% too small. It also binds trivalent Eu too weakly, by about 0.6 eV for each Eu atom beyond its usual error, in our test against measurement.", "r²SCAN can choose the wrong magnetic order in a metal."], "caution": "The crystal's structure or ground state is in some doubt; see the notes after the results.", "structure": {"cell": {"a": 4.231, "c": 9.941}, "sites": [["Eu", "2a", 0, 0, 0], ["Pd", "4d", 0, 0.5, 0.25], ["Si", "4e", 0, 0, 0.3781]], "relaxed_in": "r²SCAN", "starting_structure": "a calculated one from the Materials Project", "slab": {"atoms": 30, "thickness_A": 11.7, "surface_cell": {"a": 5.8, "b": 8.34, "gamma": 109.0}}}, "values": {"mean_surface_energy_J_per_m2": 1.35, "work_function_eV": [2.05, 4.87], "mean_tensile_surface_stress_averaged_over_directions_N_per_m": 0.9, "outer_atoms_move_out_from_slab_middle_A": [{"Eu": -0.12}, {"Pd": -0.3}], "moment_within_spheres_of_topmost_atoms_μB": [{"Eu": 6.85}, {"Eu": 6.66}], "their_moment_within_spheres_in_the_crystal_μB": [{"Eu": 6.72}, {"Eu": 6.72}]}, "ground_state": {"method": "r²SCAN", "program": "dft", "energy_above_hull_meV_per_atom": 0, "magnetic_order": "antiferromagnetic"}, "notes_on_the_results": {"notes": ["The cut breaks 17.5 Eu–Pd (3.26 Å), 17.5 Eu–Si (3.22 to 3.23 Å), 8.8 Pd–Pd (2.99 Å) and 8.8 Pd–Si (2.47 Å) bonds per nm², for the two new faces together.", "Another cut of this face gives 1.3 J/m².", "The remaining notes are on the crystal's structure and ground state.", "Learned potentials relaxed some other structures of this formula and put them higher, and DFT didn't calculate them, so one may still be lower."]}, "run_times": {"this_property": ["The learned potential PET-OMat, first guess at the structure, which DFT may not use (10 atoms): 11 s on 4 vCPUs (Intel Xeon).", "The learned potential PET-OMat, screening and relaxations of candidate slabs, 4 runs: from 65 s (at most 96 atoms, 1 face) to 3.9 min (at most 96 atoms, 12 faces) on 16 vCPUs (AMD EPYC), summing to 7.9 min.", "r²SCAN relaxation in a fixed cell, 5 runs (spin-polarised, cell with vacuum): from 1.8 min (30 atoms, 35 k-points, 4 steps) to 6.2 min (60 atoms, 25 k-points, 4 steps) on 16 vCPUs, summing to 17 min.", "r²SCAN single point, 9 runs (spin-polarised): from 37 s (10 atoms, 1,400 k-points) to 6.9 min (60 atoms, 49 k-points, cell with vacuum) on 16 vCPUs, summing to 29 min.", "Together these used 14 vCPU-hours.", "These runs were for 5 cuts of its faces together."]}}